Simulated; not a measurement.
{"material": "YCu₂ on diamond(110)", "family": "contacts to diamond", "design": {"semiconductor": "diamond", "face": "(110)", "contact": "YCu2", "termination": null}, "name": "YCu₂ on diamond(110)", "semiconductor": "diamond", "semiconductor_face": "(110)", "contact": "YCu2", "contact_structure": "relaxed from COD 2310298", "contact_space_group": "Imma", "spin": "none, so any magnetic order is left out", "terminating_element": null, "segregated_element": null, "method": "Periodic cells of alternating semiconductor and contact, each with two interfaces and its own orientation of the contact, which takes the strain. The learned potential PET-MAD chose each cell's endings and arrangement. Our DFT code then relaxed all but the semiconductor's middle in r²SCAN (PAW, 480 eV). A barrier joins r²SCAN's Fermi level to the bulk's HSE06 band edges through the electrostatic potential in that middle, with spin–orbit coupling in the valence edge. It and the interface energy are means of the cell's two interfaces. The interface energy is against the bulk semiconductor and the strained contact, whose strain energy is the learned potential's, at the chemical potentials given, which are in the middle of any range that is left free, and against the pure element for any added atoms. That with no reservoir has each cell at the potentials that favour it least, of those that the two crystals allow. A relaxation has settled once its forces are under 0.12 eV/Å and the next step promises under 0.03 eV, or once they are under 0.35 eV/Å and two steps have gained under 0.03 eV.", "check_against_measurements": {"summary": "This method failed its comparison with measurements on such contacts. Against published hole barriers of 38 contacts on bare or terminated diamond, it was 0.62 eV off (root mean square), and 0.31 eV too high on average. The difference between two contacts or terminations was 0.66 eV off, which ties with the 0.67 eV of predicting none. Compounds and interface energies are unchecked. That comparison came before terminated faces were made to keep their order, and a rerun of most of those cases was no better. The calculated gap is 5.30 eV, against a measured 5.47 (as quoted by Baumann and Nemanich, Journal of Applied Physics 83, 2072, 1998). So these values are this method's, and aren't known to be a real contact's.", "properties": {}}, "notes": ["every interface is clean and at 0 K; the search lets the outer 3 to 4 Å of each crystal mix, which for a reactive metal can take up most or all of the contact, as that may be only 11 Å thick", "the search is short and can miss the lowest arrangement, and the barriers have no image lowering or band bending", "the k-mesh is shifted to leave out the zone's centre, so states at a band's very edge aren't sampled; a negative barrier means that the Fermi level lies in the band, and its size is rough", "VASP supplied the band edges' small steps from the k-mesh to the true extrema, and the spin–orbit shift"], "electron_barrier_eV": 4.08, "hole_barrier_eV": 1.22, "hse06_band_gap_eV": 5.3, "interface_energy_J_per_m2": 3.9, "interface_energy_with_no_reservoir_J_per_m2": 3.99, "values_are": "means over the cells", "cells_without_a_result": 0, "barrier_standard_error_eV": 0.1, "barrier_standard_error_is": "from the 0.14 eV by which such a contact's cells usually scatter", "chemical_potentials_against_the_elements_eV": {"C": 0.0, "Y": -0.39, "Cu": -0.19}, "cells": [{"contact_face": "(013)", "contact_strains_percent": [3.5, -6.9], "area_angstrom2": 44.8, "formula": "C120Cu22Y12", "electron_barrier_eV": 4.08, "hole_barrier_eV": 1.21, "interface_energy_J_per_m2": 3.88, "k_mesh": [6, 4, 1], "largest_force_eV_per_angstrom": 0.262, "relaxation_settled": true, "thickest_mixed_layer_angstrom": 0.0, "contact_atoms": 34, "contact_atoms_over_3.6_angstrom_from_the_semiconductors": 23, "structure_from_the_learned_potential": {"lattice_angstrom": [[-2.518, 3.561, 0.0], [-7.553, -7.121, 0.0], [1.871, 3.851, 29.055]], "species": ["Y", "Cu", "Cu", "Y", "Cu", "Cu", "Y", "Y", "Cu", "Cu", "C", "C", "C", "C", "C", "C", "C", "C", "C", "C", "C", "C", "C", "C", "C", "C", "C", "C", "C", "C", "C", "C", "C", "C", "C", "C", "C", "C", "C", "C", "C", "C", "C", "C", "C", "C", "C", "C", "C", "C", "C", "C", "C", "C", "C", "C", "C", "C", "C", "C", "C", "C", "C", "C", "C", "C", "C", "C", "C", "C", "C", "C", "C", "C", "C", "C", "C", "C", "C", "C", "C", "C", "C", "C", "C", "C", "C", "C", "C", "C", "C", "C", "C", "C", "C", "C", "C", "C", "C", "C", "C", "C", "C", "C", "C", "C", "C", "C", "C", "C", "C", "C", "C", "C", "C", "C", "C", "C", "C", "C", "C", "C", "C", "C", "C", "C", "C", "C", "C", "C", "Cu", "Cu", "Y", "Y", "Cu", "Cu", "Y", "Cu", "Cu", "Y", "Cu", "Cu", "Y", "Cu", "Cu", "Y", "Cu", "Cu", "Y", "Cu", "Cu", "Y", "Cu", "Cu"], "cartesian_positions_angstrom": [[-5.08, 1.011, -11.375], [-1.81, 0.16, -11.261], [-7.955, -3.752, -10.715], [-5.184, -4.425, -10.745], [-2.552, 2.28, -10.488], [-5.239, -1.755, -9.708], [-7.464, -6.212, -8.744], [-3.37, 0.128, -8.67], [-6.859, -3.114, -8.444], [-3.689, -3.279, -8.403], [-5.055, -0.914, -6.938], [-2.521, 2.608, -6.926], [-1.268, 1.812, -6.937], [-3.778, -1.746, -6.925], [-7.542, -4.476, -6.918], [-3.771, 1.828, -6.893], [-6.312, -1.742, -6.911], [-6.288, -5.292, -6.883], [-2.501, -0.953, -6.858], [-5.038, -4.54, -6.841], [-7.553, -7.098, -5.691], [-7.558, -3.548, -5.683], [-3.789, -2.675, -5.678], [-1.264, 0.876, -5.673], [-3.776, 0.862, -5.672], [-6.296, -2.69, -5.671], [-5.044, 0.01, -5.676], [-8.81, -2.686, -5.661], [-5.036, -3.538, -5.682], [-2.521, 0.004, -5.654], [-3.782, -1.778, -4.406], [-1.262, 1.786, -4.41], [-6.294, -5.344, -4.401], [-7.552, -4.452, -4.409], [-5.041, -0.891, -4.408], [-6.298, -1.78, -4.407], [-2.522, -0.891, -4.396], [-3.782, 1.775, -4.409], [-2.526, 2.672, -4.414], [-5.038, -4.454, -4.402], [-5.036, 0.0, -3.147], [-6.294, -2.67, -3.147], [-2.518, 0.0, -3.147], [-3.777, -2.67, -3.147], [0.0, 0.0, -3.147], [-3.777, 0.89, -3.147], [-7.553, -3.561, -3.147], [-1.259, 0.89, -3.147], [-5.036, -3.561, -3.147], [-8.812, -2.67, -3.147], [-3.777, 1.78, -1.888], [-5.036, -0.89, -1.888], [-1.259, 1.78, -1.888], [-2.518, -0.89, -1.888], [-6.294, -5.341, -1.888], [-2.518, 2.67, -1.888], [-6.294, -1.78, -1.888], [-7.553, -4.451, -1.888], [-3.777, -1.78, -1.888], [-5.036, -4.451, -1.888], [0.0, 0.0, -0.629], [-3.777, 0.89, -0.629], [-7.553, -3.561, -0.629], [-1.259, 0.89, -0.629], [-5.036, -3.561, -0.629], [-8.812, -2.67, -0.629], [-5.036, 0.0, -0.629], [-6.294, -2.67, -0.629], [-2.518, 0.0, -0.629], [-3.777, -2.67, -0.629], [-6.294, -5.341, 0.629], [-2.518, 2.67, 0.629], [-6.294, -1.78, 0.629], [-7.553, -4.451, 0.629], [-3.777, -1.78, 0.629], [-5.036, -4.451, 0.629], [-3.777, 1.78, 0.629], [-5.036, -0.89, 0.629], [-1.259, 1.78, 0.629], [-2.518, -0.89, 0.629], [-5.036, -3.561, 1.888], [-8.812, -2.67, 1.888], [-5.036, 0.0, 1.888], [-6.294, -2.67, 1.888], [-2.518, 0.0, 1.888], [-3.777, -2.67, 1.888], [0.0, 0.0, 1.888], [-3.777, 0.89, 1.888], [-7.553, -3.561, 1.888], [-1.259, 0.89, 1.888], [-3.777, -1.78, 3.147], [-5.036, -4.451, 3.147], [-3.777, 1.78, 3.147], [-5.036, -0.89, 3.147], [-1.259, 1.78, 3.147], [-2.518, -0.89, 3.147], [-6.294, -5.341, 3.147], [-2.518, 2.67, 3.147], [-6.294, -1.78, 3.147], [-7.553, -4.451, 3.147], [-5.039, -3.559, 4.4], [-2.52, 0.003, 4.403], [-3.778, 0.888, 4.402], [-3.779, -2.669, 4.412], [-1.262, 0.892, 4.404], [-6.298, -2.667, 4.404], [-0.003, 0.001, 4.411], [-7.559, -3.555, 4.407], [-5.037, 0.003, 4.407], [-8.819, -2.667, 4.412], [-5.046, -4.458, 5.656], [-6.305, -1.753, 5.667], [-3.779, 1.795, 5.667], [-8.818, -5.327, 5.664], [-3.777, -1.775, 5.686], [-6.306, -5.326, 5.675], [-2.52, 2.656, 5.681], [-2.521, -0.92, 5.679], [-5.037, -0.895, 5.675], [-7.563, -4.468, 5.68], [-2.526, 0.081, 6.836], [-5.066, -3.5, 6.855], [-1.273, 0.827, 6.883], [-6.314, -2.72, 6.891], [-3.766, 0.848, 6.906], [-7.562, -7.1, 6.918], [-3.787, -2.709, 6.928], [-8.807, -2.702, 6.932], [-7.562, -3.505, 6.922], [-5.026, 0.024, 6.936], [-3.874, -1.187, 8.408], [-3.187, 2.201, 8.438], [-6.712, -1.004, 8.67], [-7.646, -5.356, 8.738], [-4.826, 0.852, 9.699], [-7.521, -3.167, 10.483], [-2.366, -0.039, 10.736], [-2.111, 2.853, 10.716], [-5.749, -4.612, 11.261], [-4.994, -1.904, 11.37], [-7.845, -5.726, 11.982], [-4.924, 0.838, 12.239], [-7.664, -3.158, 13.205], [-4.388, -3.917, 13.272], [-3.383, -0.731, 13.474], [-2.929, 2.247, 13.582], [-5.398, -1.954, 14.486], [-7.841, -5.774, 14.563], [-5.275, 0.704, 15.467], [-2.3, 0.124, 15.573], [-8.849, -3.808, 15.778], [-5.575, -4.572, 15.845], [-3.279, 2.116, 16.804], [-5.39, -2.005, 17.068]]}, "structure_relaxed_in_r2scan": {"lattice_angstrom": [[-2.518, 3.561, 0.0], [-7.553, -7.121, 0.0], [1.995, 3.897, 29.022]], "species": ["Y", "Cu", "Cu", "Y", "Cu", "Cu", "Y", "Y", "Cu", "Cu", "C", "C", "C", "C", "C", "C", "C", "C", "C", "C", "C", "C", "C", "C", "C", "C", "C", "C", "C", "C", "C", "C", "C", "C", "C", "C", "C", "C", "C", "C", "C", "C", "C", "C", "C", "C", "C", "C", "C", "C", "C", "C", "C", "C", "C", "C", "C", "C", "C", "C", "C", "C", "C", "C", "C", "C", "C", "C", "C", "C", "C", "C", "C", "C", "C", "C", "C", "C", "C", "C", "C", "C", "C", "C", "C", "C", "C", "C", "C", "C", "C", "C", "C", "C", "C", "C", "C", "C", "C", "C", "C", "C", "C", "C", "C", "C", "C", "C", "C", "C", "C", "C", "C", "C", "C", "C", "C", "C", "C", "C", "C", "C", "C", "C", "C", "C", "C", "C", "C", "C", "Cu", "Cu", "Y", "Y", "Cu", "Cu", "Y", "Cu", "Cu", "Y", "Cu", "Cu", "Y", "Cu", "Cu", "Y", "Cu", "Cu", "Y", "Cu", "Cu", "Y", "Cu", "Cu"], "cartesian_positions_angstrom": [[-5.104, 0.962, -11.322], [-1.876, 0.176, -11.219], [-8.048, -3.756, -10.738], [-5.234, -4.418, -10.701], [-2.625, 2.301, -10.47], [-5.223, -1.731, -9.676], [-7.509, -6.138, -8.766], [-3.364, 0.177, -8.624], [-6.953, -3.067, -8.459], [-3.727, -3.269, -8.389], [-5.045, -0.932, -6.911], [-2.521, 2.589, -6.882], [-1.274, 1.822, -6.889], [-3.775, -1.754, -6.92], [-7.539, -4.468, -6.914], [-3.767, 1.843, -6.855], [-6.31, -1.74, -6.902], [-6.275, -5.277, -6.882], [-2.494, -0.956, -6.83], [-5.024, -4.511, -6.846], [-7.551, -7.095, -5.691], [-7.556, -3.552, -5.679], [-3.782, -2.682, -5.675], [-1.253, 0.882, -5.673], [-3.772, 0.859, -5.665], [-6.299, -2.684, -5.676], [-5.038, 0.002, -5.675], [-8.809, -2.678, -5.679], [-5.04, -3.535, -5.682], [-2.511, 0.008, -5.659], [-3.781, -1.779, -4.41], [-1.266, 1.786, -4.406], [-6.294, -5.336, -4.408], [-7.559, -4.455, -4.409], [-5.04, -0.894, -4.406], [-6.298, -1.78, -4.408], [-2.522, -0.89, -4.397], [-3.785, 1.783, -4.406], [-2.525, 2.667, -4.415], [-5.034, -4.453, -4.406], [-5.036, 0.0, -3.147], [-6.294, -2.67, -3.147], [-2.518, 0.0, -3.147], [-3.777, -2.67, -3.147], [0.0, 0.0, -3.147], [-3.777, 0.89, -3.147], [-7.553, -3.561, -3.147], [-1.259, 0.89, -3.147], [-5.036, -3.561, -3.147], [-8.812, -2.67, -3.147], [-3.777, 1.78, -1.888], [-5.036, -0.89, -1.888], [-1.259, 1.78, -1.888], [-2.518, -0.89, -1.888], [-6.294, -5.341, -1.888], [-2.518, 2.67, -1.888], [-6.294, -1.78, -1.888], [-7.553, -4.451, -1.888], [-3.777, -1.78, -1.888], [-5.036, -4.451, -1.888], [0.0, 0.0, -0.629], [-3.777, 0.89, -0.629], [-7.553, -3.561, -0.629], [-1.259, 0.89, -0.629], [-5.036, -3.561, -0.629], [-8.812, -2.67, -0.629], [-5.036, 0.0, -0.629], [-6.294, -2.67, -0.629], [-2.518, 0.0, -0.629], [-3.777, -2.67, -0.629], [-6.294, -5.341, 0.629], [-2.518, 2.67, 0.629], [-6.294, -1.78, 0.629], [-7.553, -4.451, 0.629], [-3.777, -1.78, 0.629], [-5.036, -4.451, 0.629], [-3.777, 1.78, 0.629], [-5.036, -0.89, 0.629], [-1.259, 1.78, 0.629], [-2.518, -0.89, 0.629], [-5.036, -3.561, 1.888], [-8.812, -2.67, 1.888], [-5.036, 0.0, 1.888], [-6.294, -2.67, 1.888], [-2.518, 0.0, 1.888], [-3.777, -2.67, 1.888], [0.0, 0.0, 1.888], [-3.777, 0.89, 1.888], [-7.553, -3.561, 1.888], [-1.259, 0.89, 1.888], [-3.777, -1.78, 3.147], [-5.036, -4.451, 3.147], [-3.777, 1.78, 3.147], [-5.036, -0.89, 3.147], [-1.259, 1.78, 3.147], [-2.518, -0.89, 3.147], [-6.294, -5.341, 3.147], [-2.518, 2.67, 3.147], [-6.294, -1.78, 3.147], [-7.553, -4.451, 3.147], [-5.039, -3.558, 4.396], [-2.525, 0.003, 4.406], [-3.782, 0.891, 4.41], [-3.778, -2.673, 4.406], [-1.266, 0.886, 4.407], [-6.296, -2.672, 4.407], [-0.005, 0.0, 4.41], [-7.558, -3.554, 4.414], [-5.037, 0.002, 4.408], [-8.819, -2.674, 4.409], [-5.032, -4.458, 5.658], [-6.289, -1.75, 5.667], [-3.775, 1.798, 5.676], [-8.814, -5.334, 5.678], [-3.77, -1.777, 5.675], [-6.296, -5.326, 5.675], [-2.514, 2.659, 5.68], [-2.52, -0.915, 5.683], [-5.025, -0.894, 5.676], [-7.556, -4.478, 5.688], [-2.527, 0.063, 6.846], [-5.056, -3.495, 6.829], [-1.274, 0.824, 6.88], [-6.301, -2.735, 6.856], [-3.76, 0.852, 6.903], [-7.562, -7.105, 6.913], [-3.774, -2.7, 6.922], [-8.793, -2.711, 6.889], [-7.547, -3.482, 6.882], [-5.022, 0.04, 6.912], [-3.836, -1.184, 8.391], [-3.136, 2.182, 8.46], [-6.715, -1.072, 8.624], [-7.609, -5.432, 8.766], [-4.862, 0.84, 9.678], [-7.466, -3.188, 10.468], [-2.337, -0.034, 10.706], [-2.041, 2.865, 10.742], [-5.705, -4.628, 11.217], [-4.989, -1.857, 11.325], [-7.811, -5.736, 11.997], [-4.888, 0.864, 12.215], [-7.611, -3.143, 13.178], [-4.385, -3.864, 13.25], [-3.349, -0.708, 13.451], [-2.876, 2.242, 13.586], [-5.388, -1.904, 14.457], [-7.759, -5.778, 14.571], [-5.234, 0.757, 15.443], [-2.242, 0.145, 15.578], [-8.759, -3.817, 15.776], [-5.537, -4.536, 15.843], [-3.218, 2.136, 16.811], [-5.328, -1.944, 17.034]]}}, {"contact_face": "(110)", "contact_strains_percent": [-1.6, -6.5], "area_angstrom2": 53.8, "formula": "C154Cu24Y14", "electron_barrier_eV": 4.07, "hole_barrier_eV": 1.23, "interface_energy_J_per_m2": 3.91, "rough_electron_barriers_at_the_semiconductors_upper_and_lower_faces_from_the_field_in_its_middle_eV": [3.95, 4.19], "k_mesh": [4, 4, 1], "largest_force_eV_per_angstrom": 0.204, "relaxation_settled": true, "thickest_mixed_layer_angstrom": 0.0, "contact_atoms": 38, "contact_atoms_over_3.6_angstrom_from_the_semiconductors": 22, "structure_from_the_learned_potential": {"lattice_angstrom": [[0.0, 7.121, 0.0], [-7.553, 0.0, 0.0], [0.36, 0.226, 28.783]], "species": ["Cu", "Cu", "Cu", "Cu", "Y", "Cu", "Y", "Cu", "Y", "Y", "Cu", "Cu", "C", "C", "C", "C", "C", "C", "C", "C", "C", "C", "C", "C", "C", "C", "C", "C", "C", "C", "C", "C", "C", "C", "C", "C", "C", "C", "C", "C", "C", "C", "C", "C", "C", "C", "C", "C", "C", "C", "C", "C", "C", "C", "C", "C", "C", "C", "C", "C", "C", "C", "C", "C", "C", "C", "C", "C", "C", "C", "C", "C", "C", "C", "C", "C", "C", "C", "C", "C", "C", "C", "C", "C", "C", "C", "C", "C", "C", "C", "C", "C", "C", "C", "C", "C", "C", "C", "C", "C", "C", "C", "C", "C", "C", "C", "C", "C", "C", "C", "C", "C", "C", "C", "C", "C", "C", "C", "C", "C", "C", "C", "C", "C", "C", "C", "C", "C", "C", "C", "C", "C", "C", "C", "C", "C", "C", "C", "C", "C", "C", "C", "C", "C", "C", "C", "C", "C", "C", "C", "C", "C", "C", "C", "C", "C", "C", "C", "C", "C", "C", "C", "C", "C", "C", "C", "Y", "Y", "Cu", "Cu", "Cu", "Cu", "Y", "Y", "Cu", "Cu", "Cu", "Cu", "Y", "Y", "Cu", "Cu", "Cu", "Cu", "Y", "Y", "Cu", "Cu", "Cu", "Cu", "Y", "Y"], "cartesian_positions_angstrom": [[-5.939, 3.968, -11.409], [-2.428, 0.866, -11.232], [-3.036, 5.261, -10.844], [-6.59, 1.715, -10.58], [-0.451, 6.359, -10.46], [-5.351, 5.666, -9.899], [-3.925, 2.88, -9.238], [-1.119, 1.605, -8.973], [-3.429, -0.11, -8.699], [-6.831, 3.839, -8.56], [-1.943, 4.466, -8.582], [-6.259, 0.384, -8.402], [-3.786, 1.824, -6.995], [-2.52, 2.653, -6.956], [-5.058, 2.663, -6.969], [-7.507, 6.158, -6.854], [-1.225, 5.383, -6.905], [-5.025, 6.204, -6.905], [-1.279, 1.822, -6.894], [-6.302, 1.811, -6.896], [-6.267, 5.396, -6.854], [-3.747, 5.41, -6.859], [-2.486, 6.177, -6.816], [-0.026, 2.564, -6.834], [-7.543, 0.019, -5.69], [-1.258, 0.861, -5.682], [-3.766, 0.894, -5.695], [-5.02, 0.025, -5.672], [-2.506, 3.579, -5.701], [-5.022, 3.576, -5.696], [-6.282, 0.876, -5.669], [-3.765, 4.429, -5.695], [-2.504, 0.02, -5.647], [-1.237, 4.426, -5.665], [-6.275, 4.425, -5.655], [0.01, 3.566, -5.649], [-3.769, 1.788, -4.419], [-2.517, 2.68, -4.417], [-1.26, 1.777, -4.406], [0.003, 6.223, -4.403], [-5.03, 2.675, -4.421], [-6.287, 1.78, -4.4], [-5.025, 6.231, -4.405], [-3.771, 5.343, -4.406], [-2.516, 6.242, -4.389], [-1.259, 5.341, -4.399], [-6.283, 5.331, -4.399], [0.005, 2.664, -4.392], [0.0, 0.0, -3.147], [-1.259, 4.451, -3.147], [0.0, 3.561, -3.147], [-1.259, 0.89, -3.147], [-5.036, 0.0, -3.147], [-6.294, 4.451, -3.147], [-5.036, 3.561, -3.147], [-6.294, 0.89, -3.147], [-2.518, 0.0, -3.147], [-3.777, 4.451, -3.147], [-2.518, 3.561, -3.147], [-3.777, 0.89, -3.147], [-6.294, 1.78, -1.888], [0.0, 6.231, -1.888], [-6.294, 5.341, -1.888], [0.0, 2.67, -1.888], [-3.777, 1.78, -1.888], [-5.036, 6.231, -1.888], [-3.777, 5.341, -1.888], [-5.036, 2.67, -1.888], [-1.259, 1.78, -1.888], [-2.518, 6.231, -1.888], [-1.259, 5.341, -1.888], [-2.518, 2.67, -1.888], [-5.036, 3.561, -0.629], [-6.294, 0.89, -0.629], [-5.036, 0.0, -0.629], [-6.294, 4.451, -0.629], [-2.518, 3.561, -0.629], [-3.777, 0.89, -0.629], [-2.518, 0.0, -0.629], [-3.777, 4.451, -0.629], [0.0, 3.561, -0.629], [-1.259, 0.89, -0.629], [0.0, 0.0, -0.629], [-1.259, 4.451, -0.629], [-3.777, 5.341, 0.629], [-5.036, 2.67, 0.629], [-3.777, 1.78, 0.629], [-5.036, 6.231, 0.629], [-1.259, 5.341, 0.629], [-2.518, 2.67, 0.629], [-1.259, 1.78, 0.629], [-2.518, 6.231, 0.629], [-6.294, 5.341, 0.629], [-7.553, 2.67, 0.629], [-6.294, 1.78, 0.629], [-7.553, 6.231, 0.629], [-2.518, 0.0, 1.888], [-3.777, 4.451, 1.888], [-2.518, 3.561, 1.888], [-3.777, 0.89, 1.888], [0.0, 0.0, 1.888], [-1.259, 4.451, 1.888], [0.0, 3.561, 1.888], [-1.259, 0.89, 1.888], [-5.036, 0.0, 1.888], [-6.294, 4.451, 1.888], [-5.036, 3.561, 1.888], [-6.294, 0.89, 1.888], [-1.259, 1.78, 3.147], [-2.518, 6.231, 3.147], [-1.259, 5.341, 3.147], [-2.518, 2.67, 3.147], [-6.294, 1.78, 3.147], [-7.553, 6.231, 3.147], [-6.294, 5.341, 3.147], [-7.553, 2.67, 3.147], [-3.777, 1.78, 3.147], [-5.036, 6.231, 3.147], [-3.777, 5.341, 3.147], [-5.036, 2.67, 3.147], [-1.253, 0.89, 4.393], [-5.029, 3.556, 4.389], [-3.781, 4.448, 4.404], [-2.511, 0.005, 4.404], [-6.288, 4.444, 4.398], [-6.293, 0.893, 4.416], [-0.001, 7.125, 4.4], [-5.037, 0.001, 4.403], [-7.554, 3.558, 4.419], [-1.256, 4.446, 4.403], [-2.519, 3.562, 4.403], [-3.78, 0.89, 4.413], [-2.521, 6.223, 5.656], [-6.297, 5.353, 5.651], [-3.774, 5.354, 5.657], [-7.55, 6.211, 5.652], [-6.296, 1.796, 5.674], [-1.256, 1.776, 5.68], [-7.557, 2.662, 5.681], [-1.261, 5.335, 5.664], [-5.031, 2.674, 5.681], [-5.036, 6.247, 5.681], [-2.524, 2.658, 5.67], [-3.778, 1.787, 5.693], [-5.035, 3.613, 6.833], [-1.261, 0.823, 6.83], [-2.5, 0.009, 6.916], [-6.275, 4.422, 6.916], [-0.012, 0.024, 6.914], [-3.79, 4.439, 6.928], [-2.517, 3.548, 6.927], [-6.294, 0.913, 6.938], [-1.268, 4.408, 6.942], [-7.559, 3.548, 6.956], [-5.033, 0.053, 6.979], [-3.758, 0.907, 6.988], [-6.292, 5.387, 8.116], [-7.548, 6.124, 8.137], [-1.275, 5.354, 8.146], [-2.526, 6.194, 8.166], [-3.783, 5.395, 8.182], [-5.052, 6.228, 8.194], [-6.513, 1.736, 8.216], [-2.694, 2.757, 8.224], [-7.378, 2.764, 8.246], [-3.516, 1.7, 8.285], [-5.043, 3.536, 9.16], [-1.166, 0.788, 9.178], [-2.015, 4.114, 9.622], [-5.874, 0.881, 9.861], [-6.803, 5.691, 10.108], [-3.112, 2.101, 10.519], [-3.77, 6.405, 10.469], [-0.095, 3.039, 11.22], [-1.225, 5.634, 11.623], [-5.072, 2.092, 11.867], [-5.562, 4.6, 12.051], [-1.88, 0.844, 12.209], [-2.936, 3.685, 12.9], [-6.672, -0.009, 12.8], [-3.935, 0.826, 13.627], [-0.178, 4.515, 13.656], [-0.816, 2.13, 14.076], [-4.644, 5.645, 14.119], [-1.83, 6.469, 14.913], [-5.686, 2.94, 14.722], [-6.698, 5.63, 15.605], [-2.838, 2.122, 15.453], [-3.555, 4.387, 15.974], [-7.348, 0.98, 16.0], [-0.84, 3.498, 16.982], [-4.605, 0.177, 16.615]]}, "structure_relaxed_in_r2scan": {"lattice_angstrom": [[0.0, 7.121, 0.0], [-7.553, 0.0, 0.0], [0.274, 0.239, 28.763]], "species": ["Cu", "Cu", "Cu", "Cu", "Y", "Cu", "Y", "Cu", "Y", "Y", "Cu", "Cu", "C", "C", "C", "C", "C", "C", "C", "C", "C", "C", "C", "C", "C", "C", "C", "C", "C", "C", "C", "C", "C", "C", "C", "C", "C", "C", "C", "C", "C", "C", "C", "C", "C", "C", "C", "C", "C", "C", "C", "C", "C", "C", "C", "C", "C", "C", "C", "C", "C", "C", "C", "C", "C", "C", "C", "C", "C", "C", "C", "C", "C", "C", "C", "C", "C", "C", "C", "C", "C", "C", "C", "C", "C", "C", "C", "C", "C", "C", "C", "C", "C", "C", "C", "C", "C", "C", "C", "C", "C", "C", "C", "C", "C", "C", "C", "C", "C", "C", "C", "C", "C", "C", "C", "C", "C", "C", "C", "C", "C", "C", "C", "C", "C", "C", "C", "C", "C", "C", "C", "C", "C", "C", "C", "C", "C", "C", "C", "C", "C", "C", "C", "C", "C", "C", "C", "C", "C", "C", "C", "C", "C", "C", "C", "C", "C", "C", "C", "C", "C", "C", "C", "C", "C", "C", "Y", "Y", "Cu", "Cu", "Cu", "Cu", "Y", "Y", "Cu", "Cu", "Cu", "Cu", "Y", "Y", "Cu", "Cu", "Cu", "Cu", "Y", "Y", "Cu", "Cu", "Cu", "Cu", "Y", "Y"], "cartesian_positions_angstrom": [[-5.886, 4.017, -11.385], [-2.458, 0.884, -11.194], [-3.001, 5.29, -10.782], [-6.539, 1.728, -10.646], [-0.44, 6.391, -10.478], [-5.319, 5.706, -9.86], [-3.906, 2.947, -9.214], [-1.044, 1.581, -8.984], [-3.405, -0.001, -8.606], [-6.839, 3.841, -8.541], [-1.947, 4.529, -8.551], [-6.234, 0.423, -8.422], [-3.79, 1.864, -6.974], [-2.526, 2.67, -6.901], [-5.067, 2.67, -6.931], [-7.524, 6.133, -6.811], [-1.222, 5.354, -6.855], [-5.032, 6.208, -6.89], [-1.294, 1.826, -6.918], [-6.305, 1.8, -6.903], [-6.281, 5.404, -6.842], [-3.754, 5.38, -6.848], [-2.482, 6.124, -6.802], [-0.033, 2.569, -6.824], [-7.552, 0.032, -5.692], [-1.27, 0.874, -5.696], [-3.776, 0.9, -5.696], [-5.024, 0.022, -5.673], [-2.521, 3.578, -5.679], [-5.043, 3.56, -5.68], [-6.286, 0.879, -5.667], [-3.787, 4.424, -5.675], [-2.515, 0.02, -5.671], [-1.25, 4.414, -5.645], [-6.291, 4.423, -5.653], [-0.002, 3.551, -5.65], [-3.771, 1.787, -4.419], [-2.517, 2.671, -4.411], [-1.262, 1.78, -4.414], [0.0, 6.228, -4.405], [-5.034, 2.665, -4.407], [-6.293, 1.78, -4.404], [-5.033, 6.234, -4.405], [-3.781, 5.346, -4.405], [-2.52, 6.229, -4.4], [-1.255, 5.343, -4.403], [-6.295, 5.343, -4.406], [0.0, 2.659, -4.394], [0.0, 0.0, -3.147], [-1.259, 4.451, -3.147], [0.0, 3.561, -3.147], [-1.259, 0.89, -3.147], [-5.036, 0.0, -3.147], [-6.294, 4.451, -3.147], [-5.036, 3.561, -3.147], [-6.294, 0.89, -3.147], [-2.518, 0.0, -3.147], [-3.777, 4.451, -3.147], [-2.518, 3.561, -3.147], [-3.777, 0.89, -3.147], [-6.294, 1.78, -1.888], [0.0, 6.231, -1.888], [-6.294, 5.341, -1.888], [0.0, 2.67, -1.888], [-3.777, 1.78, -1.888], [-5.036, 6.231, -1.888], [-3.777, 5.341, -1.888], [-5.036, 2.67, -1.888], [-1.259, 1.78, -1.888], [-2.518, 6.231, -1.888], [-1.259, 5.341, -1.888], [-2.518, 2.67, -1.888], [-5.036, 3.561, -0.629], [-6.294, 0.89, -0.629], [-5.036, 0.0, -0.629], [-6.294, 4.451, -0.629], [-2.518, 3.561, -0.629], [-3.777, 0.89, -0.629], [-2.518, 0.0, -0.629], [-3.777, 4.451, -0.629], [0.0, 3.561, -0.629], [-1.259, 0.89, -0.629], [0.0, 0.0, -0.629], [-1.259, 4.451, -0.629], [-3.777, 5.341, 0.629], [-5.036, 2.67, 0.629], [-3.777, 1.78, 0.629], [-5.036, 6.231, 0.629], [-1.259, 5.341, 0.629], [-2.518, 2.67, 0.629], [-1.259, 1.78, 0.629], [-2.518, 6.231, 0.629], [-6.294, 5.341, 0.629], [-7.553, 2.67, 0.629], [-6.294, 1.78, 0.629], [-7.553, 6.231, 0.629], [-2.518, 0.0, 1.888], [-3.777, 4.451, 1.888], [-2.518, 3.561, 1.888], [-3.777, 0.89, 1.888], [0.0, 0.0, 1.888], [-1.259, 4.451, 1.888], [0.0, 3.561, 1.888], [-1.259, 0.89, 1.888], [-5.036, 0.0, 1.888], [-6.294, 4.451, 1.888], [-5.036, 3.561, 1.888], [-6.294, 0.89, 1.888], [-1.259, 1.78, 3.147], [-2.518, 6.231, 3.147], [-1.259, 5.341, 3.147], [-2.518, 2.67, 3.147], [-6.294, 1.78, 3.147], [-7.553, 6.231, 3.147], [-6.294, 5.341, 3.147], [-7.553, 2.67, 3.147], [-3.777, 1.78, 3.147], [-5.036, 6.231, 3.147], [-3.777, 5.341, 3.147], [-5.036, 2.67, 3.147], [-1.257, 0.888, 4.395], [-5.033, 3.557, 4.398], [-3.778, 4.449, 4.404], [-2.516, 0.0, 4.405], [-6.291, 4.444, 4.404], [-6.296, 0.89, 4.408], [-0.001, 7.119, 4.408], [-5.038, 0.002, 4.415], [-7.554, 3.558, 4.416], [-1.261, 4.441, 4.404], [-2.521, 3.554, 4.412], [-3.778, 0.886, 4.414], [-2.516, 6.216, 5.654], [-6.293, 5.351, 5.656], [-3.775, 5.356, 5.658], [-7.555, 6.206, 5.658], [-6.295, 1.782, 5.668], [-1.258, 1.782, 5.668], [-7.552, 2.66, 5.679], [-1.26, 5.325, 5.668], [-5.036, 2.665, 5.671], [-5.033, 6.242, 5.684], [-2.523, 2.661, 5.673], [-3.778, 1.784, 5.681], [-5.038, 3.602, 6.828], [-1.258, 0.833, 6.82], [-2.508, 0.018, 6.914], [-6.281, 4.418, 6.922], [-0.015, 0.019, 6.912], [-3.797, 4.442, 6.916], [-2.524, 3.552, 6.922], [-6.296, 0.91, 6.93], [-1.264, 4.402, 6.942], [-7.556, 3.542, 6.954], [-5.032, 0.055, 6.965], [-3.761, 0.911, 6.969], [-6.294, 5.396, 8.11], [-7.561, 6.125, 8.113], [-1.287, 5.366, 8.13], [-2.523, 6.189, 8.135], [-3.792, 5.404, 8.159], [-5.054, 6.228, 8.169], [-6.492, 1.719, 8.207], [-2.672, 2.762, 8.21], [-7.374, 2.748, 8.253], [-3.521, 1.713, 8.265], [-5.027, 3.509, 9.18], [-1.136, 0.8, 9.174], [-2.038, 4.063, 9.65], [-5.745, 0.828, 9.786], [-6.779, 5.666, 10.127], [-3.16, 1.98, 10.549], [-3.734, 6.309, 10.512], [-0.107, 2.982, 11.212], [-1.194, 5.577, 11.634], [-5.124, 2.075, 11.86], [-5.591, 4.561, 12.062], [-1.845, 0.798, 12.207], [-2.928, 3.645, 12.891], [-6.644, -0.035, 12.86], [-3.941, 0.861, 13.597], [-0.23, 4.487, 13.674], [-0.826, 2.085, 14.06], [-4.594, 5.629, 14.075], [-1.853, 6.504, 14.889], [-5.699, 2.994, 14.744], [-6.751, 5.62, 15.608], [-2.886, 2.137, 15.45], [-3.554, 4.425, 15.989], [-7.335, 0.99, 15.976], [-0.887, 3.492, 16.952], [-4.662, 0.14, 16.555]]}}], "notes_on_the_results": {"notes": ["the search could add or remove atoms at the chemical potentials given, as if from a reservoir, and the interface energy includes what that gained; had the two crystals been their only source, with pure elements left over, the same cells would give 3.99 J/m², or less if those elements reacted in turn"]}, "run_times": ["structure search with the learned potential PET-MAD, 2 runs (154 to 192 atoms): 653 to 1,259 s each on 16 vCPUs (AMD EPYC, Intel Xeon).", "r²SCAN relaxation in our DFT code, 2 runs (154 to 192 atoms): 368 to 406 s each on 16 vCPUs (AMD EPYC).", "r²SCAN single point in our DFT code (154 atoms): 538 s on 16 vCPUs (Intel Xeon).", "r²SCAN single point in our DFT code (192 atoms): 209 s on 16 vCPUs (Intel Xeon)."]}